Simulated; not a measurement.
{"step": "SiBr2Cl* → SiBrCl* + Br*", "face": "tetragonal WSi₂(112)", "about": "Part of a network of reactions for the thermal atomic layer deposition of WSi2 on itself. The slab was cut from the crystal at rev-vdW-DF2's lattice (a = 3.226, c = 7.858 Å), and is 8.4 Å thick, with its lowest 57% of atoms held and Si outermost. In rev-vdW-DF2 it had the lowest surface energy of 19 endings of 9 low-index faces that aren't polar, each in its smallest cell, at chemical potentials midway between those of the film's equilibria with its two neighbouring solids. In rev-vdW-DF2's tests of this slab with Cl, CO and an adatom, a finer k-mesh than the energies' moved an energy of adsorption by up to 0.005 eV (0.3%), a wider cell (where the site was the same) by 0.04 eV (2.4%), and more held layers by 0.09 eV (5.5%), where the percentages are of those energies' mean size. Its outer atoms shift off their symmetric places, in patterns that lie within 0.02 eV a cell of one another. The film is taken to be this form of the crystal, though it may grow in another, or be amorphous.", "method": "Plane-wave PAW DFT in our DFT code. rev-vdW-DF2 made the structures and vibrations, from starts that learned potentials proposed, and r²SCAN+rVV10, optB88-vdW and RPBE are single points on those structures. optB88-vdW is close kin to rev-vdW-DF2, so their agreement shows little, and RPBE has no dispersion, so it binds large fragments too weakly. A star marks what is adsorbed. Each fragment is alone in its cell on a clean face, where a film that grows is crowded and rough. Energies are electronic, with no zero-point energy unless they say so. The slab is W24Si60, with its lowest 48 atoms held, in a cell of 1.24 nm² by 25 Å, with a dipole correction. Its k-mesh is 2×2 shifted for structures and 3×3 for energies, which are extrapolated from a Gaussian smearing of 0.2 eV. Each energy had a search for lower electronic states. rev-vdW-DF2's also tested for a magnet, and the other methods have spin only where it found one. Wavenumbers are with the slab held still, so by the reduced mass the stretch of a bond to one of its atoms is too low, by up to about half where that atom is much the lighter. Reactants and products are each at their lowest found, and apart, from runs that aren't among those timed here. Atoms count as bonded within 1.22 times the sum of their covalent radii plus 0.1 Å, and hollows of different stacking aren't told apart.", "search": "The learned potential PET-MAD began 18 scans and 40 guesses with the bonds half made, and refined the lowest, which it also tried at 24 other places. Another learned potential climbed from 32 copies of the lowest tops. DFT tried 1 of the lowest paths, and a lower one may exist. Moves between sites and conformers are taken to be faster than the step. One calculator jumped between all these structures, which is the likely cause of any warning on its trajectory's energy.", "known_errors": ["Against 15 barriers of small molecules on Ru, Rh, Ir and NiAl, derived from measurements (three are those of functionals that match molecular beams, one of them RPBE), the mean absolute error was 0.41 eV (46% of the mean size) in rev-vdW-DF2, 0.50 (55%) in r²SCAN+rVV10, 0.35 (39%) in optB88-vdW and 0.16 (18%) in RPBE. On average rev-vdW-DF2 put the 7 from the gas 0.56 eV (77%) too low, the 5 splittings on the surface 0.29 eV (31%) too low and the 3 recombinations 0.28 eV (22%) too high. In rev-vdW-DF2, 29 differences between them of over 0.2 eV (0.87 on average) were 58% off, and 86% had the right sign. So rev-vdW-DF2 missed our pass mark (0.2 eV and 25%, with differences under 50% off and 85% right in sign). RPBE met it. Trends between faces are barely tested. No measured case had a halogen, a precursor or a large ligand, or was on Mo or a silicide.", "A random 162 steps were searched again on PET-MAD alone, about three times as hard and from another seed. In rev-vdW-DF2 its top was over 0.1 eV lower (about 14% of a typical barrier) in 24, and that much higher in 11. Only 10 of the lower ones were converged saddles that lead to the products, and those were at most 0.5 eV lower.", "As a test of the program alone, VASP made r²SCAN+rVV10 single points on the same structures for 1099 steps of smaller fragments without spin. Its barriers differed from our DFT code's by a mean 0.004 eV (0.6% of their mean size), and by at most 0.03."], "outcome": "The top is a saddle that was converged on DFT's forces, with a negative curvature along its mode. DFT relaxations from its two sides gave the structures before and after it. Those could stop at 0.05 eV/Å, so either may be a shelf and no true minimum.", "top_above_the_reactants_eV": {"rev-vdW-DF2": 0.1, "r²SCAN+rVV10": 0.14, "optB88-vdW": 0.23, "RPBE": 0.46, "range": "0.36 eV, 155% of their mean size (0.13 eV without RPBE)"}, "reaction_energy_eV": {"rev-vdW-DF2": -0.47, "r²SCAN+rVV10": -0.54, "optB88-vdW": -0.39, "RPBE": -0.29, "range": "0.25 eV, 59% of their mean size (0.15 eV without RPBE)", "signs": "agree"}, "rates": {"about": "By transition-state theory, at kT/h over the highest in free energy of the top and the two sides, with no tunnelling, diffusion or count of equivalent paths. Where two fragments meet, a constant is per site, and is to be multiplied by both coverages. The adsorbate's atoms vibrate harmonically on a rigid slab, with imaginary modes and those under 50 cm⁻¹ raised to that, which understates the entropy of what is loosely bound.", "°C": [200, 300, 400], "forward": {"rev-vdW-DF2_zero_point_change_to_the_top_eV": -0.02, "rev-vdW-DF2_prefactor_over_the_top_at_300_°C_per_s": "1.9e+12", "log10_rate_constant_per_s": {"rev-vdW-DF2": [11.4, 11.6, 11.7], "r²SCAN+rVV10": [11.0, 11.3, 11.4], "optB88-vdW": [10.0, 10.4, 10.7], "RPBE": [7.6, 8.4, 9.0], "range": [3.8, 3.2, 2.7], "range_without_RPBE": [1.4, 1.2, 1.0]}}, "backward": {"rev-vdW-DF2_zero_point_change_to_the_top_eV": -0.01, "rev-vdW-DF2_prefactor_over_the_top_at_300_°C_per_s": "1.6e+12", "log10_rate_constant_per_s": {"rev-vdW-DF2": [6.3, 7.3, 8.0], "r²SCAN+rVV10": [5.1, 6.4, 7.2], "optB88-vdW": [5.6, 6.8, 7.6], "RPBE": [4.3, 5.7, 6.7], "range": [2.0, 1.6, 1.3], "range_without_RPBE": [1.2, 0.9, 0.8]}}}, "in_rev-vdW-DF2": {"apart": {"SiBr2Cl*": "Si to 1 Si", "Br*": "Br to 1 Si", "SiBrCl*": "Si to 1 Si and 1 W"}, "along_the_path": {"before": {"eV_against_the_top_on_the_structures_mesh": -0.02, "parting_Si2–Br4_Å": 2.48, "bonded": "Si to 2 Si and 1 W; Br to 1 Si (×2)"}, "top": {"eV_against_the_top_on_the_structures_mesh": 0.0, "parting_Si2–Br4_Å": 2.77, "bonded": "Si to 2 Si and 1 W; Br to 1 Si (×2)"}, "after": {"eV_against_the_top_on_the_structures_mesh": -0.13, "parting_Si2–Br4_Å": 3.54, "bonded": "Si to 2 Si and 1 W; Br to 1 Si (×2)"}}, "at_the_top": {"bonds_to_the_slab_Å": {"Si2–W(s)": [2.44], "Si2–Si(s)": [2.68, 2.86], "Br3–Si(s)": [2.8], "Br4–Si(s)": [2.39]}, "own_bonds_Å": {"Cl1–Si2": 2.08, "Si2–Br3": 2.34, "Si2–Br4": 2.77}, "bader_charge_e": -0.6, "bader_charges_e": {"Cl1": -0.73, "Si2": 1.25, "Br3": -0.56, "Br4": -0.56}, "work_function_eV": {"clean": 4.63, "with_it": 4.61}, "d_band_centre_of_the_bonded_atoms_when_clean_eV": -0.31, "largest_move_of_a_slab_atom_Å": 0.4, "wavenumbers_cm-1": "13i 34 44 52 97 106 131 141 171 204 358 506", "structure_Å": "Cl1 0.00 0.00 2.37; Si2 1.59 -0.76 1.26; Br3 3.36 -0.09 2.63; Br4 1.04 -3.24 2.37; W(s) 1.98 -1.26 -1.10; Si(s) 1.16 1.20 -0.52; Si(s) 0.69 -3.17 0.00; Si(s) 4.15 0.10 -0.05"}}, "run_times": ["a search for a fragment's poses with the learned potential PET-MAD (88 atoms): 479 s on 16 vCPUs (AMD EPYC).", "a search for a step's saddles with the learned potential PET-MAD (88 atoms): 391 s on 16 vCPUs (AMD EPYC).", "rev-vdW-DF2 search for a saddle and its ends in our DFT code, with the learned potential PET-MAD choosing the steps (88 atoms): 279 s on 16 vCPUs (Intel Xeon).", "rev-vdW-DF2 relaxation of a slab in our DFT code (84 atoms): 26 s on 16 vCPUs (AMD EPYC).", "rev-vdW-DF2 single point on a slab in our DFT code, with a search for lower electronic states, 3 runs (84 to 88 atoms): 16 to 205 s each on 16 vCPUs (AMD EPYC).", "r²SCAN+rVV10 single point on a slab in our DFT code, with a search for lower electronic states, 2 runs (84 to 88 atoms): 82 to 85 s each on 16 vCPUs (AMD EPYC).", "optB88-vdW single point on a slab in our DFT code, with a search for lower electronic states, 2 runs (84 to 88 atoms): 29 to 33 s each on 16 vCPUs (AMD EPYC).", "RPBE single point on a slab in our DFT code, with a search for lower electronic states, 2 runs (84 to 88 atoms): 19 to 26 s each on 16 vCPUs (AMD EPYC).", "searches for saddles and their ends with a learned potential, and not DFT (88 atoms): 14 s on one shared H100.", "rev-vdW-DF2 force constants of an adsorbate by finite differences in our DFT code (88 atoms): 223 s on 16 vCPUs (AMD EPYC)."]}